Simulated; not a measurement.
{"stack_from_the_bottom_up": "W(110) | Ir2Si-terminated IrSi(101)", "subject": "The electrical resistance and the adhesion of a clean, sharp join of two conductors, as at the floor of a via in a chip's wiring.", "series": ["Sharp joins with W(110) (what changes is the other conductor, and with it the match of the lattices)", "Sharp joins with Ir2Si-terminated IrSi(101) (what changes is the other conductor, and with it the match of the lattices)"], "method": {"structure": "Plane-wave PAW r²SCAN in our DFT code, at 0 K, with a smooth cutoff centred on 570 eV and no spin–orbit coupling. The slab has 171 atoms and 108 Å², with vacuum beyond it and a dipole correction. Its crystals share one plane lattice, at which each bulk was relaxed along the normal. Each lead's outer planes keep that bulk's spacing, and the upper ones move as one block. The rest was relaxed with 8 k-points in the plane and 0.2 eV of Gaussian smearing, without spin.", "search": "The learned potentials PET-MAD-XS and PET-MAD proposed forms, in 810 relaxations and short anneals. Those varied each crystal's translation and twin, and the number of each lead's atoms at its face (by whole formula units), which come from or go to its bulk. The first, independent searches ended 0.00 and 0.03 J/m² over PET-MAD's lowest, and others went on from their forms, so a lower one may well exist. r²SCAN relaxed 8 forms, and the lowest that kept both leads' crystals whole is given. The faces, their terminations and orientation, and the repeat were chosen, and not searched. The interfaces were kept sharp, so mixing and reaction weren't tried.", "resistance": "Landauer transmission at zero bias between two semi-infinite perfect crystals, from plane-wave PAW DFT in our DFT code, in r²SCAN, PBEsol, LAK (the meta-GGA of Lebeda, Aschebrock and Kümmel) and PBEsol+SOC (with spin–orbit coupling), all on one structure. The junction's potential comes from a slab of 326 atoms, with about 15 Å or more of each crystal, k-points that span 38 Å or more, a Gaussian smearing of 0.1 eV and no search for lower electronic states. Each crystal's potential comes from a bulk run of its own. The plane waves fade out smoothly around 570 eV in r²SCAN, 330 eV in PBEsol, 570 eV in LAK and 330 eV in PBEsol+SOC. The conductance per area, G, is averaged over the electrons' energies at 300 K, with the atoms at rest, and is summed over 50 inequivalent k-points in r²SCAN, on a fixed mesh of 12×8. With G₁ and G₂ the perfect crystals' ballistic conductances, the specific resistance is 1/G − (1/G₁ + 1/G₂)/2, a formula that takes the arriving electrons' directions to be randomised. 1 fΩ m² is 10⁻¹⁵ Ω m².", "adhesion": "The work of adhesion parts two materials. A bare lead is left with a perfect, pure face, for which any atoms come from or go to its bulk. Each half keeps the stack's plane lattice, and was shaken and relaxed by r²SCAN, with no search for reconstructions. The energies are single points with 18 k-points and 0.15 eV of smearing, extrapolated to none, each with a search for lower electronic states, which tries other magnetic orders in r²SCAN only. PBEsol and RPBE use r²SCAN's structures, scaled evenly to their own mean volume of the two leads."}, "checks_and_errors": {"resistance": "This method missed its lab check. On sharp joins of 27 pairs of elemental metals, the main method differed from the resistances measured in cold, mostly sputtered multilayers by a factor of 1.8 on average, with 16 too high, and several off by over threefold. A magnet counted by a quarter of the sum of its two spins' resistances. Without the 4 pairs that mix most in those samples the mean factor was 1.6. Where two pairs' measurements differ by over 75%, it ordered them rightly 83% of the time. Through a layer of h-BN it was many orders of magnitude under the one measurement, whose transferred sheet may not have been in clean contact. We found no usable measurement for a conducting liner, a residue or a compound's join. As a second code, SIESTA with TBtrans repeated 88 of our smaller junctions in PBEsol, on the same structures and by the same formula. Of those, 53 had a liner or residue, and 81 were drawn at random. It gave no result on 2 more. It hadn't finished 2 more. Our DFT code's whole resistance differed from SIESTA's by a median 1.9%, and by at most 17%.", "adhesion": "Works of adhesion missed our lab check, on 12 similar pairs, nearly all with Cu. Clean cells at 0 K differed from the measurements, most of which were made hot, by 99% of their size on average (10 too high).", "our_tests_of_these_stacks": "In 12 stacks, longer leads with refined k-points moved the resistance by under 4%, but by 9% through graphene. In eight, denser k-points moved the work by under 1%. Relaxing 4 Å more of each lead moved the work by up to 3%, and the resistance by up to 4% in six joins and by 5, 9 and 21% through three crystalline films. In 12 joins drawn at random, a search of twice the effort from another seed found a form over 0.01 J/m² lower once, by 0.02 J/m². Another orientation can change both values far more. ", "limits": "A real join is often rough, mixed or contaminated. A small repeat has no widely spaced misfit dislocations, and fixes the crystals' orientation and strain."}, "layers_in_r²SCAN": {"lower W": {"crystal": "bcc", "surface_cells": 15, "principal_strains_in_the_plane_percent": [2.4, -1.2], "strain_along_the_normal_percent": -0.5}, "upper IrSi": {"crystal": "MnP type", "axes_of_its_indices_A": [5.5, 3.3, 6.3], "surface_cells": 4, "principal_strains_in_the_plane_percent": [1.2, -2.3], "strain_along_the_normal_percent": 0.5, "least_angle_between_its_closest_rows_and_those_of_the_crystal_below_deg": 0}, "atoms_added_to_the_lower_and_the_upper_lead's_perfect_face": [0, 0]}, "resistance": {"by_method": {"r²SCAN": {"specific_resistance_fOhm_m2": 4.97, "conductance_per_fOhm_m2": 0.1296, "perfect_crystal's_ballistic_conductance_per_fOhm_m2": {"lower W": 0.792, "upper IrSi": 0.237}, "percent_of_channels_reflected": {"lower W": 83.6, "upper IrSi": 45.2}, "percent_that_must_reflect_for_want_of_a_channel_at_the_same_wavevector_of_this_cell": {"lower W": 70.0, "upper IrSi": 1.0}, "change_in_the_resistance_on_every_other_k_point_percent": 0.7}, "PBEsol": {"specific_resistance_fOhm_m2": 4.74, "conductance_per_fOhm_m2": 0.1365, "perfect_crystal's_ballistic_conductance_per_fOhm_m2": {"lower W": 0.881, "upper IrSi": 0.248}, "percent_of_channels_reflected": {"lower W": 84.5, "upper IrSi": 44.9}, "percent_that_must_reflect_for_want_of_a_channel_at_the_same_wavevector_of_this_cell": {"lower W": 72.0, "upper IrSi": 0.0}, "change_in_the_resistance_on_every_other_k_point_percent": 1.6}, "LAK": {"specific_resistance_fOhm_m2": 5.3, "conductance_per_fOhm_m2": 0.1215, "perfect_crystal's_ballistic_conductance_per_fOhm_m2": {"lower W": 0.697, "upper IrSi": 0.226}, "percent_of_channels_reflected": {"lower W": 82.6, "upper IrSi": 46.3}, "percent_that_must_reflect_for_want_of_a_channel_at_the_same_wavevector_of_this_cell": {"lower W": 68.0, "upper IrSi": 0.0}, "change_in_the_resistance_on_every_other_k_point_percent": -0.6}, "PBEsol+SOC": {"specific_resistance_fOhm_m2": 4.8, "conductance_per_fOhm_m2": 0.1323, "perfect_crystal's_ballistic_conductance_per_fOhm_m2": {"lower W": 0.739, "upper IrSi": 0.24}, "percent_of_channels_reflected": {"lower W": 82.1, "upper IrSi": 45.0}, "percent_that_must_reflect_for_want_of_a_channel_at_the_same_wavevector_of_this_cell": {"lower W": 67.0, "upper IrSi": 0.0}, "change_in_the_resistance_on_every_other_k_point_percent": -0.6}}, "range_across_methods_as_percent_of_their_mean": 11.3, "what_it_adds_to_a_via_of_10_by_10_nm_in_r²SCAN_ohm": 49.7, "specific_resistance_if_the_join_scattered_every_electron_at_random_from_r²SCAN's_leads_fOhm_m2": 2.75}, "adhesion": {"lower W | upper IrSi": {"work_of_adhesion_J_m2": {"r²SCAN": 4.29, "PBEsol": 4.55, "RPBE": 3.61}, "work_functions_of_the_parted_faces_in_r²SCAN_eV": {"lower half": 4.78, "upper half": 4.64}}}, "other_low_forms": [{"r²SCAN_energy_over_the_given_form_J_m2": 0.024, "r²SCAN_specific_resistance_fOhm_m2": 4.37, "doubts": ["Some of these results are doubtful; see the notes after them."], "notes_on_the_results": {"doubts": ["In r²SCAN: a crystal's potential in the slab strays from its bulk's by over 0.15 eV somewhere, so the slab may be too short."]}}], "with_copper_for_comparison": {"Cu(111) | W(110)": {"specific_resistance_fOhm_m2": {"r²SCAN": 3.02, "PBEsol": 2.52, "LAK": 4.1, "PBEsol+SOC": 2.96}, "work_of_adhesion_J_m2": {"r²SCAN": 3.84, "PBEsol": 4.06, "RPBE": 3.1}}, "Cu(111) | Ir2Si-terminated IrSi(101)": {"specific_resistance_fOhm_m2": {"r²SCAN": 3.62, "PBEsol": 3.4, "LAK": 3.9, "PBEsol+SOC": 3.35}, "work_of_adhesion_J_m2": {"r²SCAN": 2.92, "PBEsol": 3.12, "RPBE": 2.15}}}, "bonds_and_charges_in_r²SCAN": {"lower W | upper IrSi": {"spacing_of_the_two_first_layers_A": 2.17, "their_ranges_of_heights_A": [0.26, 0.37], "pairs_of_the_two_materials": {"W-Si": {"shortest_A": 2.55, "within_3.07_A": {"per_nm2": 13.9, "mean_A": 2.84}}, "W-Ir": {"shortest_A": 2.53, "within_3.43_A": {"per_nm2": 27.9, "mean_A": 2.88}}}, "atoms_at_the_interface": {"lower W": {"W": {"atoms": 15, "mean_bader_charge_e": 0.26, "mean_hirshfeld_moment_muB": 0.0}}, "upper IrSi": {"Ir": {"atoms": 8, "mean_bader_charge_e": -1.54, "mean_hirshfeld_moment_muB": 0.0}, "Si": {"atoms": 4, "mean_bader_charge_e": 0.73, "mean_hirshfeld_moment_muB": 0.0}}}}, "the leads' deeper relaxed planes": {"lower W": {"W": {"atoms": 30, "mean_bader_charge_e": 0.02, "mean_hirshfeld_moment_muB": 0.0}}, "upper IrSi": {"Si": {"atoms": 16, "mean_bader_charge_e": 1.36, "mean_hirshfeld_moment_muB": 0.0}, "Ir": {"atoms": 16, "mean_bader_charge_e": -1.34, "mean_hirshfeld_moment_muB": 0.0}}}, "net_bader_charge_e_per_nm2": {"lower W": 4.0, "upper IrSi": -4.0}}, "notes": ["In r²SCAN, PBEsol, LAK and PBEsol+SOC: a crystal's potential in the slab strays from its bulk's by over 0.15 eV somewhere, so the slab may be too short."], "structure": {"about": "The relaxed slab. Its first 30 atoms and its next 48 are perfect crystal, which the lower and the upper lead continue.", "cell_A": [[8.3005, 0.0, 0.0], [0.4574, 12.9756, 0.0], [0.0, 0.0, 36.0]], "atoms_A": [["W", 3.503, 5.19, 8.73], ["W", 2.488, 7.785, 8.73], ["W", 1.473, 10.38, 8.73], ["W", 0.0, 0.0, 8.73], ["W", 7.285, 2.595, 8.73], ["W", 6.27, 5.19, 8.73], ["W", 5.255, 7.785, 8.73], ["W", 4.239, 10.38, 8.73], ["W", 2.767, 0.0, 8.73], ["W", 1.752, 2.595, 8.73], ["W", 0.736, 5.19, 8.73], ["W", 8.022, 7.785, 8.73], ["W", 7.006, 10.38, 8.73], ["W", 5.534, 0.0, 8.73], ["W", 4.518, 2.595, 8.73], ["W", 4.379, 6.488, 6.5], ["W", 3.364, 9.083, 6.5], ["W", 2.348, 11.678, 6.5], ["W", 0.876, 1.298, 6.5], ["W", 8.161, 3.893, 6.5], ["W", 7.146, 6.488, 6.5], ["W", 6.131, 9.083, 6.5], ["W", 5.115, 11.678, 6.5], ["W", 3.643, 1.298, 6.5], ["W", 2.627, 3.893, 6.5], ["W", 1.612, 6.488, 6.5], ["W", 0.597, 9.083, 6.5], ["W", 7.882, 11.678, 6.5], ["W", 6.409, 1.298, 6.5], ["W", 5.394, 3.893, 6.5], ["Si", 0.021, 0.692, 23.474], ["Si", 0.364, 10.424, 23.474], ["Si", 0.25, 7.18, 23.474], ["Si", 0.135, 3.936, 23.474], ["Si", 3.58, 0.662, 23.995], ["Si", 3.923, 10.393, 23.995], ["Si", 3.808, 7.149, 23.995], ["Si", 3.694, 3.905, 23.995], ["Ir", 1.89, 2.321, 24.209], ["Ir", 2.233, 12.052, 24.209], ["Ir", 2.119, 8.808, 24.209], ["Ir", 2.004, 5.564, 24.209], ["Ir", 5.994, 0.684, 24.216], ["Ir", 6.337, 10.416, 24.216], ["Ir", 6.223, 7.172, 24.216], ["Ir", 6.109, 3.928, 24.216], ["Ir", 4.128, 2.32, 25.921], ["Ir", 4.471, 12.052, 25.921], ["Ir", 4.357, 8.808, 25.921], ["Ir", 4.242, 5.564, 25.921], ["Ir", 8.232, 0.684, 25.928], ["Ir", 8.576, 10.416, 25.928], ["Ir", 8.461, 7.172, 25.928], ["Ir", 8.347, 3.928, 25.928], ["Si", 6.543, 2.343, 26.142], ["Si", 6.886, 12.075, 26.142], ["Si", 6.772, 8.831, 26.142], ["Si", 6.657, 5.587, 26.142], ["Si", 1.801, 2.312, 26.663], ["Si", 2.144, 12.044, 26.663], ["Si", 2.03, 8.8, 26.663], ["Si", 1.915, 5.556, 26.663], ["Si", 3.66, 0.711, 27.649], ["Si", 4.003, 10.442, 27.649], ["Si", 3.889, 7.199, 27.649], ["Si", 3.775, 3.955, 27.649], ["Si", 7.219, 0.68, 28.17], ["Si", 7.562, 10.412, 28.17], ["Si", 7.448, 7.168, 28.17], ["Si", 7.333, 3.924, 28.17], ["Ir", 5.529, 2.339, 28.384], ["Ir", 5.872, 12.071, 28.384], ["Ir", 5.758, 8.827, 28.384], ["Ir", 5.644, 5.583, 28.384], ["Ir", 1.333, 0.703, 28.391], ["Ir", 1.676, 10.435, 28.391], ["Ir", 1.562, 7.191, 28.391], ["Ir", 1.448, 3.947, 28.391], ["W", 0.983, 1.335, 15.544], ["W", 8.117, 3.912, 15.342], ["W", 7.106, 6.578, 15.569], ["W", 6.137, 9.177, 15.313], ["W", 5.105, 11.701, 15.315], ["W", 3.692, 1.299, 15.472], ["W", 2.707, 3.9, 15.392], ["W", 1.638, 6.365, 15.352], ["W", 0.537, 9.035, 15.352], ["W", 7.838, 11.596, 15.365], ["W", 6.491, 1.265, 15.382], ["W", 5.451, 3.933, 15.369], ["W", 4.307, 6.519, 15.452], ["W", 3.302, 9.071, 15.513], ["W", 2.297, 11.744, 15.495], ["W", 1.776, 2.59, 13.226], ["W", 0.731, 5.181, 13.177], ["W", 8.009, 7.769, 13.167], ["W", 7.0, 10.389, 13.13], ["W", 5.54, 0.008, 13.164], ["W", 4.546, 2.574, 13.202], ["W", 3.526, 5.174, 13.176], ["W", 2.47, 7.782, 13.216], ["W", 1.473, 10.383, 13.217], ["W", 0.021, -0.005, 13.231], ["W", 7.306, 2.578, 13.197], ["W", 6.252, 5.215, 13.196], ["W", 5.237, 7.793, 13.217], ["W", 4.194, 10.376, 13.195], ["W", 2.759, 0.009, 13.214], ["W", 2.634, 3.885, 10.977], ["W", 1.618, 6.488, 10.959], ["W", 0.598, 9.08, 10.962], ["W", 7.891, 11.68, 10.965], ["W", 6.42, 1.295, 10.967], ["W", 5.406, 3.888, 10.963], ["W", 4.374, 6.488, 10.964], ["W", 3.36, 9.082, 10.969], ["W", 2.347, 11.684, 10.976], ["W", 0.882, 1.298, 10.968], ["W", 8.168, 3.893, 10.961], ["W", 7.145, 6.489, 10.968], ["W", 6.12, 9.085, 10.956], ["W", 5.109, 11.681, 10.953], ["W", 3.643, 1.297, 10.969], ["Ir", 5.104, 2.36, 17.544], ["Ir", 4.11, 10.8, 17.508], ["Ir", 5.217, 8.186, 17.453], ["Ir", 5.298, 5.368, 17.601], ["Ir", 8.584, 12.842, 17.473], ["Ir", 1.228, 10.231, 17.65], ["Ir", 1.163, 7.417, 17.607], ["Ir", 1.134, 3.794, 17.549], ["Si", 7.554, 2.247, 17.631], ["Si", 6.09, 12.645, 17.473], ["Si", 7.546, 8.813, 17.717], ["Si", 7.782, 5.548, 17.819], ["Si", 2.759, 2.178, 18.03], ["Si", 2.499, 12.333, 18.262], ["Si", 3.04, 8.697, 18.492], ["Si", 2.853, 5.467, 18.019], ["Si", 4.68, 0.916, 19.423], ["Si", 5.411, 10.518, 19.416], ["Si", 4.844, 6.965, 19.415], ["Si", 4.746, 3.913, 19.374], ["Si", 0.056, 0.747, 19.771], ["Si", 8.423, 10.426, 19.809], ["Si", 8.48, 7.096, 19.866], ["Si", 8.421, 3.858, 19.798], ["Ir", 6.575, 2.366, 20.059], ["Ir", 6.893, 12.339, 19.926], ["Ir", 6.638, 8.572, 20.019], ["Ir", 6.698, 5.465, 20.061], ["Ir", 2.393, 0.885, 20.034], ["Ir", 2.713, 10.535, 20.005], ["Ir", 2.543, 6.9, 20.059], ["Ir", 2.482, 3.868, 20.089], ["Ir", 0.494, 2.271, 21.764], ["Ir", 0.816, 12.034, 21.718], ["Ir", 0.72, 8.852, 21.677], ["Ir", 0.596, 5.519, 21.781], ["Ir", 4.599, 0.682, 21.799], ["Ir", 4.961, 10.453, 21.74], ["Ir", 4.787, 7.081, 21.788], ["Ir", 4.726, 3.91, 21.791], ["Si", 2.919, 2.356, 22.021], ["Si", 3.243, 12.074, 21.942], ["Si", 3.148, 8.822, 21.881], ["Si", 2.998, 5.51, 22.003], ["Si", 6.486, 2.302, 22.518], ["Si", 6.814, 12.046, 22.473], ["Si", 6.663, 8.772, 22.472], ["Si", 6.6, 5.53, 22.52]]}, "run_times": ["r²SCAN relaxation of a bulk crystal, in our DFT code, 2 runs (1 to 8 atoms): 6 to 45 s each on 8 vCPUs (AMD EPYC).", "r²SCAN relaxation of the bulk crystals on their common plane lattice, in our DFT code (8 atoms): 111 s on 16 vCPUs (Intel Xeon).", "search for the stack's forms with the learned potentials PET-MAD-XS and PET-MAD, 4 runs (171 atoms): 1,444 to 4,979 s each on 16 vCPUs (AMD EPYC).", "r²SCAN relaxation of the stack, in our DFT code, 8 runs (169 to 173 atoms): 38 to 126 s each on one H100.", "r²SCAN single point of a strained bulk crystal, in our DFT code, 2 runs (1 to 8 atoms): 42 to 1,625 s each on 16 vCPUs (Intel Xeon).", "r²SCAN single point, in our DFT code, 3 runs (75 to 171 atoms): 51 to 482 s each on one H100.", "r²SCAN relaxation of one of the parted halves, in our DFT code, 2 runs (75 to 96 atoms): 158 to 242 s each on 16 vCPUs (AMD EPYC).", "r²SCAN single point, in our DFT code, in which at least one calculation stopped for want of memory, 2 runs: 527 to 2,148 s each on 16 vCPUs (Intel Xeon).", "PBEsol relaxation of a bulk crystal, in our DFT code (1 atoms): 5 s on 8 vCPUs (AMD EPYC).", "PBEsol relaxation of a bulk crystal, in our DFT code (8 atoms): 86 s on 16 vCPUs (Intel Xeon).", "PBEsol single point, in our DFT code, in which at least one calculation stopped for want of memory: 262 s on 16 vCPUs (Intel Xeon).", "PBEsol single point, in our DFT code, 2 runs (75 to 171 atoms): 980 to 3,107 s each on 32 vCPUs (Intel Xeon).", "RPBE relaxation of a bulk crystal, in our DFT code (1 atoms): 5 s on 8 vCPUs (AMD EPYC).", "RPBE relaxation of a bulk crystal, in our DFT code (8 atoms): 26 s on 16 vCPUs (AMD EPYC).", "RPBE single point, in our DFT code, in which at least one calculation stopped for want of memory: 259 s on 16 vCPUs (Intel Xeon).", "RPBE single point, in our DFT code (75 atoms): 483 s on 32 vCPUs (Intel Xeon).", "r²SCAN single point, in our DFT code (96 atoms): 2,977 s on 32 vCPUs (AMD EPYC).", "PBEsol single point, in our DFT code (96 atoms): 4,822 s on 16 vCPUs (Intel Xeon).", "RPBE single point, in our DFT code (96 atoms): 2,527 s on 16 vCPUs (Intel Xeon).", "RPBE single point, in our DFT code, in which at least one calculation stopped for want of memory: 755 s on 32 vCPUs (AMD EPYC).", "RPBE single point, in our DFT code (171 atoms): 89 s on one H100.", "r²SCAN transmission in our DFT code, 2 runs (326 atoms): 242 to 256 s each on one H100.", "PBEsol transmission in our DFT code (326 atoms): 144 s on one H100.", "LAK transmission in our DFT code (326 atoms): 245 s on one H100.", "PBEsol+SOC transmission in our DFT code (326 atoms): 1,018 s on one H100."]}